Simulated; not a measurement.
{"formula": "Ba3CaS4", "space_group": "P4/mmm", "property": "spin–orbit splittings at the band edges", "method": {"name": "r²SCAN with spin–orbit coupling", "program": "dft", "known_error": "In our tests on 11 semiconductors with no atom heavier than tellurium, r²SCAN's split-off energies were typically 5% under the measured ones (in Carrier and Wei, arXiv:cond-mat/0403409), while its gaps are usually too narrow, and its spin splittings have had only one test against measurement (Sakano et al., arXiv:1205.3005)."}, "notes": ["The bands, and so the gap, were made self-consistent with spin–orbit coupling, with no atom moved.", "The crystal has an inversion, which with time reversal keeps every level twofold, so no band's spins are split.", "The remaining notes are on the crystal's structure and ground state.", "The gap in r²SCAN+rVV10 is typically 20 to 30% too narrow, by our tests."], "structure": {"cell": {"a": 4.431, "c": 12.433}, "sites": [["Ba", "1a", 0, 0, 0], ["Ba", "2h", 0.5, 0.5, 0.2573], ["Ca", "1b", 0, 0, 0.5], ["S", "1c", 0.5, 0.5, 0], ["S", "1d", 0.5, 0.5, 0.5], ["S", "2g", 0, 0, 0.2651]], "relaxed_in": "r²SCAN+rVV10", "starting_structure": "a calculated one from the Open Quantum Materials Database"}, "values": {"r²SCAN_gap_without_the_coupling_eV": 2.45, "r²SCAN_gap_with_the_coupling_eV": 2.41, "valence_top_at": "Γ", "conduction_bottom_at": "Γ", "valence_spin_splitting_meV": 0, "valence_spin_splitting_coefficient_α_eV_Å": 0, "conduction_spin_splitting_meV": 0, "conduction_spin_splitting_coefficient_α_eV_Å": 0}, "ground_state": {"method": "r²SCAN+rVV10", "program": "dft", "energy_above_hull_meV_per_atom": 70, "magnetic_order": "none"}, "notes_on_the_results": {"notes": ["Without the coupling, the valence edge at Γ has three levels within 4.4 meV. With it, the second pair of levels there lies under 1 meV lower than the first, and the third 141 meV lower. The closest fit to one threefold level has a split-off energy of 141 meV. That doesn't count as a value, since without the coupling another level lies only 155 meV beyond them, and may be among those pairs.", "Without the coupling, the conduction edge isn't a threefold level that lies clear of the other bands, so it gets no split-off energy.", "The remaining notes are on the crystal's structure and ground state.", "The crystal's relaxation began in space group Pmm2 with 8 atoms in the primitive cell, and ended within 0.03 Å of the higher symmetry of space group P4/mmm."]}, "run_times": {"this_property": ["r²SCAN single point, 2 runs (8 atoms): 8 s (36 k-points) and 16 s (144 k-points) on 4 vCPUs (AMD EPYC).", "r²SCAN single point with band energies, 2 runs (8 atoms, 36 k-points): 9 s (bands at 8 k-points) and 22 s (bands at 66 k-points) on 4 vCPUs (AMD EPYC).", "r²SCAN+SOC single point with band energies (8 atoms, 36 k-points, with a search for the band edges over many further k-points): 16 s on 16 vCPUs (AMD EPYC).", "Together these used 7.9 vCPU-minutes."]}}